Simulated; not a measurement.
{"formula": "ScNbFe4", "space_group": "F-43m", "property": "magnetic ground state among collinear orders", "method": {"name": "r²SCAN", "program": "dft", "known_error": "On metals of V to Ni other than oxides and halides in our tests, it told rightly whether a magnet has a net moment or is an antiferromagnet in 82 of 96, made strong magnets' net moments 14% too large on average, and gave moments to 13 of 22 that have no magnetic order. Its competing phases and elements may have used one too. Put on one zero, their energies agreed within 0.13 meV per atom in nine of ten, but about one magnetic run in fifty ended in another state."}, "notes": ["The moments are spins alone, and a site's is that within a sphere whose radius is about 0.4 of its atom's shortest bond.", "The polarisation is averaged over about 0.1 eV.", "Moments that are too large can reverse the polarisation's sign, as they do in iron.", "r²SCAN puts the magnetic metals Cr, Fe and Co too low in energy beside many of their compounds, so one that has been made can seem unstable, most of all where that element is among its competing phases.", "In our tests r²SCAN made most magnetic metals' net moments too large, a few by over half. A weak moment can be several times too large, and even a large one may not be real."], "caution": "Some of these results are doubtful; see the notes after them.", "values": {"magnetic_order": "ferrimagnetic", "kind_of_order_is_decided_in_this_method": true, "net_moment_μB_per_formula_unit": 7.16, "magnetisation_T": 0.99, "site_moments_μB": {"Sc": -0.49, "Nb": -1.07, "Fe": 2.48}, "spin_polarisation_at_fermi_level_percent": 18, "list_of_orders": [{"order": "the ground state's order (spins opposed in none of the Fe–Fe pairs at 2.46 Å and all of the Fe–Nb pairs at 2.89 Å)", "energy_meV_per_magnetic_atom": 0}, {"order": "spins opposed in 1/4 of the Fe–Fe pairs at 2.46 Å and 3/4 of the Fe–Nb pairs at 2.89 Å (0.4 μB on Nb)", "energy_meV_per_magnetic_atom": 138}, {"order": "spins opposed in 1/4 of the Fe–Fe pairs at 2.46 Å (0.1 μB on Nb)", "energy_meV_per_magnetic_atom": 140}]}, "measured": ["Measured on Sc0.5Nb0.5Fe2 (alloy, P63/mmc): saturation moment per atom 0.1433 μB (4 K, magnetometry)."], "structure": {"cell": {"a": 6.966}, "sites": [["Sc", "4a", 0, 0, 0], ["Nb", "4c", 0.25, 0.25, 0.25], ["Fe", "16e", 0.6251, 0.6251, 0.6251]], "relaxed_in": "r²SCAN", "starting_structure": "a calculated one from the Open Quantum Materials Database"}, "ground_state": {"method": "r²SCAN", "program": "dft", "energy_above_hull_meV_per_atom": 7}, "notes_on_the_results": {"notes": ["By their coarse meshes of k-points, the list's energies can be several meV off.", "This is the lowest state found from 13 collinear starts. The list's distances and energies, per Fe, are from rougher runs with fewer k-points, on the structure relaxed from parallel spins. Some spins of a parallel start turned over by themselves, so there is no relaxed parallel state to compare with. The list leaves out further states, from +211 up."]}}